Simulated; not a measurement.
{"title": "HF breaking the Si–O back bond of (*O)₂SiF₂, with H₂O as the proton's relay, on α-quartz SiO₂(0001) with 9.7 geminal silanols per nm²", "sort": "cleavage of a back bond", "process": "chemical etching, by neutral molecules or atoms in a vacuum, with no ions, light or solvent", "equation": "(*O)₂SiF₂ + HF(g) + H₂O(g) → (*O)SiF₃ + *OH + H₂O(g)", "notation": "A star marks an atom that is bound to the rest of the solid, a dot a dangling bond, and (g) one molecule or atom in the gas.", "surface": "α-quartz SiO₂(0001) with 9.7 geminal silanols per nm². On the reacting Si atom, F and F took the place of OH and OH.", "molecules": ["HF, hydrogen fluoride", "H₂O, water"], "series": [{"series": "A molecule breaks one of a surface atom's bonds (the proton's relay: H₂O; the surface: α-quartz SiO₂(0001) with 9.7 geminal silanols per nm²; the site: 1; the bond: to *O (a back bond); the atom's end groups: F₂; the atom's bonds to the solid: 2)", "what_changes": "the etchant", "here": "HF"}, {"series": "A molecule breaks one of a surface atom's bonds (the etchant: HF; the surface: α-quartz SiO₂(0001) with 9.7 geminal silanols per nm²; the site: 1; the bond: to *O (a back bond); the atom's end groups: F₂; the atom's bonds to the solid: 2)", "what_changes": "the proton's relay", "here": "H₂O"}, {"series": "A molecule breaks one of a surface atom's bonds (the etchant: HF; the proton's relay: H₂O; the surface: α-quartz SiO₂(0001) with 9.7 geminal silanols per nm²; the site: 1; the bond: to *O (a back bond); the atom's bonds to the solid: 2)", "what_changes": "the atom's end groups", "here": "F₂"}, {"series": "A molecule breaks one of a surface atom's bonds (the etchant: HF; the proton's relay: H₂O; the atom's end groups: F₂; the atom's bonds to the solid: 2; the kind of bond: one to the solid)", "what_changes": "the surface and its site", "here": "α-quartz SiO₂(0001) with 9.7 geminal silanols per nm²; site 1; (*O)₂SiF₂; bond to *O (a back bond)"}, {"series": "A molecule breaks one of a surface atom's bonds (the etchant: HF; the proton's relay: H₂O; the surface: α-quartz SiO₂(0001) with 9.7 geminal silanols per nm²; the site: 1; the atom's end groups at first: F₂; the kind of bond: one to the solid; the earlier steps' gas: HF)", "what_changes": "the number of earlier steps on that atom", "here": "0, (*O)₂SiF₂, bond to *O (a back bond)"}, {"series": "A molecule breaks one of a surface atom's bonds (the etchant: HX; the proton's relay: H₂O; the surface: α-quartz SiO₂(0001) with 9.7 geminal silanols per nm²; the site: 1; the bond: to *O (a back bond); the atom's end groups: X₂; the atom's bonds to the solid: 2)", "what_changes": "the halogen X", "here": "F"}], "method": {"slab": "The slab was cut from the bulk crystal, with five planes of Si. Its lowest layers are held at the bulk's places, and their cut bonds are capped with OH. Its top was annealed with the learned potential PET-MAD-S 1.6, and r²SCAN+rVV10 then chose among several forms. For this record DFT relaxed all but the 56 held atoms of the slab's 145 (Si₃₅H₂₆O₈₂F₂), in a periodic cell of 12.88 by 12.88 Å at 120° (1.44 nm²) that is 25 Å high.", "dft": "Plane-wave PAW DFT, with a cutoff of 570 eV (around which the plane waves fade out), the Γ point alone, Gaussian smearing of 0.01 eV and a dipole correction. Each gas is one molecule in a box, at the same cutoff. Structures were converged on r²SCAN+rVV10's own forces, to 0.03 eV/Å unless a doubt says otherwise, by our optimiser, in which a learned potential only chooses the next point. Each energy is then a single point with a search for lower electronic states, magnetic ones included. The values in HSE06-D3(BJ), rev-vdW-DF2, RPBE and ωB97M-V are such single points on r²SCAN+rVV10's structures, and not those methods' own minima or saddles. RPBE has no dispersion term, so can put a state that dispersion binds, as it does a large adsorbed molecule, far too high.", "search": "Paths were searched with the potential PET-MAD (PET-MAD-S 1.6, learned from r²SCAN without spin), with D3(BJ) added. From 2 choices of reacting atoms it relaxed 157 poses with the bonds half made, tried to climb from 7 of them to saddles, and drove the bonds from 16 other starts, and found 9 paths, repeats included. 5 of the lowest paths were then tried in DFT. Each saddle has a negative curvature in DFT, and was followed down on both sides. A lower path, or another reaction altogether, may exist. Any barrier between the gas and the path's start wasn't searched for in DFT. Beside those counts, a second search from 40 new starts, with another learned potential, offered DFT two further paths. The lowest product was also sought by a second search, from new starts. Adsorbed forms were then sought again, by 234 relaxations on PET-MAD, this time also keeping those in which a proton passes to a base. DFT relaxed none of the new forms. ", "clusters": "A value “on a cluster” is the slab's in ωB97M-V, plus the named method's less ωB97M-V's on H13F3O6Si4, which is cut from each structure around the reacting atoms, with H on its 8 cut bonds. A gas is its own cluster. Those runs are the DFT code's, all-electron and scalar-relativistic, with the functionals in x2c-TZVPPall with added diffuse functions, and with no counterpoise correction. CCSD(T) is on restricted Hartree–Fock orbitals, with a frozen core and frozen natural orbitals, in x2c-TZVPPall, and MP2 adds the step to x2c-QZVPPall with diffuse functions, without extrapolating. Whatever the cluster leaves out, such as most of a molecule's binding by dispersion, stays the hybrid's. As a test of the cut, the change from r²SCAN+rVV10 to ωB97M-V in the barrier differs by 0.01 eV between cluster and slab, or 1% of that value.", "zero_point_terms": "They are harmonic, from the vibrations of 15 atoms at and around the reacting bonds, with all the others held.", "warnings": "The optimiser's points go through the program's interface for dynamics, which can warn of a trajectory's energy whenever the search jumps to an unrelated structure. A real change of electronic state at a given structure shows against its single point, and is then listed as a doubt."}, "known_errors": ["Where 17 saddles from the same search were set against experiments, mostly for small molecules on silicon and metals, r²SCAN+rVV10's energy from the gas was off by 0.38 eV on average (70% of their mean size), and too low in 16. Against seven measured activation energies of eliminations from silanes, halodisilanes and germanes in the gas, r²SCAN+rVV10 with zero-point terms was off by 0.18 eV on average (8%), and missed our mark on the changes between like reactions (0.28 eV off, or about 100% of their mean size). On those molecules ωB97M-V (7%) and CCSD(T) (5%) met our marks. The highest step of one atom's removal didn't predict the measured activation energies of eight whole etches of Si and SiO₂, and missed our mark. Three of those, all by halogens or their atoms, had a stage for which no path to a stable product was found, and the other five were off by 0.8 eV on average (about 80%).", "In a random 44 steps with a whole barrier, a harder search from another seed moved that by a mean 0.04 eV (3%), and lowered no highest saddle by over 0.05 eV, but in two it found only a barrier 0.3 or 0.5 eV (5 or 48%) higher. Of eight with a partial or stray path, it lowered one by 1.05 eV (75% of those barriers' mean). Of 11 with no barrier, it gave a saddle in one. ", "Energies are electronic ones, extrapolated to no smearing, with no zero-point, thermal or entropy terms and no spin–orbit coupling. They hold for this slab and coverage, and the slab's size wasn't varied for this case.", "A lower adsorbed form may still lie nearby. "], "reacting_bonds": {"mechanism_searched": "The reacting Si atom gains F, and the O atom from which it parts gains H. The proton goes by way of H₂O, which takes it and gives up one of its own.", "site_and_mechanism": "by a relay", "bonds_to_form": ["Si85–F146", "O148–H147", "O77–H149"], "bonds_to_break": ["F146–H147", "O148–H149", "Si85–O77"]}, "outcome": "Three saddles were found on the path. On the way other bonds change, and later change back (in intermediate 2, O123–H142 and O136–H149 formed, and O136–H142 parted). A proton is held on the way by the surface's own O, so the surface helps this path as a base or a relay would. ", "values": [{"quantity": "barrier", "definition": "The energy of saddle 3 less that of the adsorbed complex. It's the path's largest rise from a minimum to a later saddle. The path itself starts 0.11 eV above the latter, and no barrier between those two was calculated.", "eV": {"r²SCAN+rVV10": 0.91, "CCSD(T) on a cluster": 1.12, "HSE06-D3(BJ)": 1.06, "rev-vdW-DF2": 1.01, "RPBE": 1.35, "ωB97M-V": 1.03}, "agreement": "The slab's 4 methods with dispersion span 0.15 eV, or 16% of r²SCAN+rVV10's value.", "zero_point_term_to_add_eV": {"r²SCAN+rVV10": -0.09}}, {"quantity": "saddle's energy from the gas", "definition": "The energy of saddle 3 less that of the reactants apart. It's negative where the saddle lies below the gas's level.", "eV": {"r²SCAN+rVV10": -0.45, "CCSD(T) on a cluster": -0.04, "HSE06-D3(BJ)": -0.24, "rev-vdW-DF2": -0.29, "RPBE": 0.49, "ωB97M-V": -0.18}, "agreement": "The slab's 4 methods with dispersion agree on the sign, and span 0.27 eV, or 60% of r²SCAN+rVV10's value. RPBE, without dispersion, has the opposite sign to r²SCAN+rVV10.", "zero_point_term_to_add_eV": {"r²SCAN+rVV10": 0.09}}, {"quantity": "reverse barrier", "definition": "The energy of saddle 3 less that of the path's end. It's the largest such rise on the way back from the path's end.", "eV": {"r²SCAN+rVV10": 0.59, "CCSD(T) on a cluster": 0.79, "HSE06-D3(BJ)": 0.56, "rev-vdW-DF2": 0.53, "RPBE": 0.58, "ωB97M-V": 0.74}, "agreement": "The slab's 4 methods with dispersion span 0.21 eV, or 36% of r²SCAN+rVV10's value.", "zero_point_term_to_add_eV": {"r²SCAN+rVV10": -0.1}}, {"quantity": "adsorption energy", "definition": "The energy of the adsorbed complex less that of the reactants apart. It's negative where the gas binds, before it reacts. Only places near the reacting sites were searched.", "eV": {"r²SCAN+rVV10": -1.36, "CCSD(T) on a cluster": -1.16, "HSE06-D3(BJ)": -1.3, "rev-vdW-DF2": -1.3, "RPBE": -0.86, "ωB97M-V": -1.2}, "agreement": "The slab's 4 methods with dispersion agree on the sign, and span 0.16 eV, or 12% of r²SCAN+rVV10's value. RPBE, without dispersion, has the same sign as r²SCAN+rVV10.", "zero_point_term_to_add_eV": {"r²SCAN+rVV10": 0.18}}, {"quantity": "reaction energy", "definition": "The energy of the products apart less that of the reactants apart. It's negative where the step releases energy. The surface after was relaxed from this path's end, and may not be in its lowest form.", "eV": {"r²SCAN+rVV10": -0.45, "CCSD(T) on a cluster": -0.3, "HSE06-D3(BJ)": -0.27, "rev-vdW-DF2": -0.3, "RPBE": 0.1, "ωB97M-V": -0.37}, "agreement": "The slab's 4 methods with dispersion agree on the sign, and span 0.18 eV, or 40% of r²SCAN+rVV10's value. RPBE, without dispersion, has the opposite sign to r²SCAN+rVV10.", "zero_point_term_to_add_eV": {"r²SCAN+rVV10": 0.1}}, {"quantity": "reaction energy before anything leaves", "definition": "The energy of the path's end less that of the reactants apart.", "eV": {"r²SCAN+rVV10": -1.04, "CCSD(T) on a cluster": -0.83, "HSE06-D3(BJ)": -0.8, "rev-vdW-DF2": -0.82, "RPBE": -0.09, "ωB97M-V": -0.91}, "agreement": "The slab's 4 methods with dispersion agree on the sign, and span 0.24 eV, or 23% of r²SCAN+rVV10's value. RPBE, without dispersion, has the same sign as r²SCAN+rVV10.", "zero_point_term_to_add_eV": {"r²SCAN+rVV10": 0.19}}, {"quantity": "desorption energy of what leaves", "definition": "The energy of the products apart less that of the path's end. It includes the surface's relaxation afterwards, and no barrier to it was searched for.", "eV": {"r²SCAN+rVV10": 0.59, "CCSD(T) on a cluster": 0.53, "HSE06-D3(BJ)": 0.53, "rev-vdW-DF2": 0.53, "RPBE": 0.19, "ωB97M-V": 0.54}, "agreement": "The slab's 4 methods with dispersion agree on the sign, and span 0.06 eV, or 10% of r²SCAN+rVV10's value. RPBE, without dispersion, has the same sign as r²SCAN+rVV10.", "zero_point_term_to_add_eV": {"r²SCAN+rVV10": -0.09}}], "rate_constants": {"about": "log₁₀ of rates in s⁻¹ over one saddle at one site, by harmonic transition-state theory. Each takes its method's energies, and r²SCAN+rVV10's quantum vibrations of the atoms that the zero-point terms cover, with those under 50 cm⁻¹ raised to that. The spread is that of the methods with dispersion. It isn't the whole error, since tunnelling, other paths, anharmonic motion and the other atoms' entropy are left out. None is given where a barrier is too low for the theory, or from a molecule that the method binds by under 3kT. They haven't been checked against measurements, and aren't rates of growth or etching.", "tables": [{"of": "From the adsorbed complex over saddle 3. The molecule can desorb instead, so this doesn't rank gases by how readily they react.", "rates": [{"celsius": 25, "log10_per_second": {"r²SCAN+rVV10": -2.1, "CCSD(T) on a cluster": -5.7, "HSE06-D3(BJ)": -4.6, "rev-vdW-DF2": -3.8, "RPBE": -9.5, "ωB97M-V": -4.1}, "spread_in_decades": 3.6}, {"celsius": 250, "log10_per_second": {"r²SCAN+rVV10": 3.9, "CCSD(T) on a cluster": 1.9, "HSE06-D3(BJ)": 2.5, "rev-vdW-DF2": 2.9, "RPBE": -0.4, "ωB97M-V": 2.8}, "spread_in_decades": 2.0}, {"celsius": 600, "log10_per_second": {"r²SCAN+rVV10": 7.1, "CCSD(T) on a cluster": 5.9, "HSE06-D3(BJ)": 6.2, "rev-vdW-DF2": 6.5, "RPBE": 4.5, "ωB97M-V": 6.4}, "spread_in_decades": 1.2}]}, {"of": "Backwards from the path's end over saddle 3. The molecule can desorb instead, so this doesn't rank gases by how readily they react.", "rates": [{"celsius": 25, "log10_per_second": {"r²SCAN+rVV10": 3.9, "CCSD(T) on a cluster": 0.5, "HSE06-D3(BJ)": 4.4, "rev-vdW-DF2": 4.9, "RPBE": 4.1, "ωB97M-V": 1.4}, "spread_in_decades": 4.4}, {"celsius": 250, "log10_per_second": {"r²SCAN+rVV10": 7.3, "CCSD(T) on a cluster": 5.4, "HSE06-D3(BJ)": 7.6, "rev-vdW-DF2": 7.9, "RPBE": null, "ωB97M-V": 5.9}, "spread_in_decades": 2.5}, {"celsius": 600, "log10_per_second": {"r²SCAN+rVV10": 9.1, "CCSD(T) on a cluster": 8.0, "HSE06-D3(BJ)": 9.3, "rev-vdW-DF2": 9.4, "RPBE": null, "ωB97M-V": 8.3}, "spread_in_decades": 1.4}]}]}, "notes": ["Where two minima follow each other on the path, the saddle between them wasn't located. They can differ in conformation or in bonding.", "No saddle was located between intermediate 1 and intermediate 2. But a chain of 26 DFT points joins them, in steps of at most 0.45 Å for an atom and 0.15 Å for a bond, and in r²SCAN+rVV10 its top lies at -0.85 eV, against -0.45 eV for saddle 3.", "No saddle was located between intermediate 3 and intermediate 4. But a chain of 10 DFT points joins them, in steps of at most 0.45 Å for an atom and 0.15 Å for a bond, and in r²SCAN+rVV10 its top lies at -0.64 eV, against -0.45 eV for saddle 3.", "A separate search over sites and conformers found no product of this equation alone that lies more than 0.05 eV below this path's."], "states": {"about": "All of these are r²SCAN+rVV10's, unless a key names another method. An atom's number is its place in the cell, and a bonded neighbour is any atom within about 1.3 times the sum of the covalent radii, which at a saddle can be a mere contact. Energies count from the surface before the step, with any arriving gas far away. An imaginary wavenumber is from DFT's curvature along a direction that the optimiser's model gave, so its size is a lower limit. Stiff vibrations are the harmonic ones above 1300 cm⁻¹, of the atoms around the reacting bonds alone. A slab's gap and edges are those of the whole thin slab at its k-points, surface states and underside included, so they aren't the material's own. Where a molecule has no bound empty level, its LUMO is a state of its box. The dipole is the whole cell's, and is positive where its positive end is on top.", "in_order": [{"state": "the surface before the step", "is": "a minimum", "lengths_Å": {"Si85–O77": 1.59}, "stiff_vibrations_per_cm": [3557, 3598], "bonded_neighbours_Å": {"O77": "Si85 1.59, Si70 1.63", "Si85": "F145 1.58, F144 1.58, O77 1.59, O78 1.60"}, "bader_charges_e": {"O77": -1.68, "Si85": 3.38}, "gap_eV": {"r²SCAN+rVV10": 6.24, "HSE06-D3(BJ)": 7.43}, "band_edges_from_the_vacuum_eV": {"r²SCAN+rVV10": {"highest_filled": -8.18, "lowest_empty": -1.93}, "HSE06-D3(BJ)": {"highest_filled": -9.1, "lowest_empty": -1.68}}, "dipole_e_Å": -0.08, "angles_deg": {"Si85–O77–Si70": 141}}, {"state": "the first arriving gas", "is": "a molecule of HF", "lengths_Å": {"F146–H147": 0.92}, "stiff_vibrations_per_cm": [4095], "bonded_neighbours_Å": {"F146": "H147 0.92", "H147": "F146 0.92"}, "bader_charges_e": {"F146": -0.72, "H147": 0.72}, "homo_lumo_gap_eV": {"r²SCAN+rVV10": 9.73, "HSE06-D3(BJ)": 10.74}}, {"state": "the second arriving gas", "is": "a molecule of H₂O", "lengths_Å": {"O148–H149": 0.96}, "stiff_vibrations_per_cm": [1643, 3811, 3912], "bonded_neighbours_Å": {"O148": "H149 0.96, H150 0.96", "H149": "O148 0.96"}, "bader_charges_e": {"O148": -1.14, "H149": 0.57}, "homo_lumo_gap_eV": {"r²SCAN+rVV10": 7.22, "HSE06-D3(BJ)": 7.97}}, {"state": "the adsorbed complex", "is": "a minimum off the path, the lowest that was found with the gas whole, which may lie at another site", "energy_eV": -1.36, "lengths_Å": {"O148–H147": 1.42, "F146–H147": 1.0, "O148–H149": 0.99, "F146–H127": 1.59, "H149–O125": 1.71}, "stiff_vibrations_per_cm": [1676, 2546, 3370, 3550, 3598, 3845], "bonded_neighbours_Å": {"O125": "H131 0.98, Si91 1.63", "H127": "O121 0.99", "F146": "H147 1.00", "H147": "F146 1.00", "O148": "H150 0.96, H149 0.99", "H149": "O148 0.99"}, "bader_charges_e": {"O125": -1.47, "H127": 0.68, "F146": -0.79, "H147": 0.73, "O148": -1.19, "H149": 0.65, "sum over the atoms from the gas": 0.0}, "gap_eV": {"r²SCAN+rVV10": 6.29, "HSE06-D3(BJ)": 7.48}, "dipole_e_Å": -0.15}, {"state": "the path's start", "is": "a minimum", "energy_eV": -1.26, "lengths_Å": {"Si85–F146": 4.52, "O148–H147": 1.44, "O77–H149": 4.27, "F146–H147": 1.0, "O148–H149": 0.98, "Si85–O77": 1.6}}, {"state": "saddle 1", "is": "a saddle", "energy_eV": -0.52, "lengths_Å": {"Si85–F146": 1.93, "O148–H147": 1.19, "O77–H149": 3.78, "F146–H147": 1.17, "O148–H149": 1.0, "Si85–O77": 1.66}, "angles_deg": {"H147–F146–Si85": 99, "O77–Si85–F146": 160, "F146–H147–O148": 174, "H149–O148–H147": 115, "O148–H149–O77": 104, "Si85–O77–H149": 57}, "imaginary_wavenumber_per_cm": 175, "stiff_vibrations_per_cm": [1352, 1576, 1734, 3060, 3348, 3581, 3805], "bonded_neighbours_Å": {"O77": "Si70 1.60, Si85 1.66", "Si85": "F145 1.60, F144 1.64, F146 1.93, O78 1.62, O77 1.66", "F146": "H147 1.17, Si85 1.93", "H147": "F146 1.17, O148 1.19", "O148": "H150 0.96, H149 1.00, H147 1.19", "H149": "O148 1.00"}, "bader_charges_e": {"O77": -1.67, "Si85": 3.38, "F146": -0.8, "H147": 0.7, "O148": -1.2, "H149": 0.68}, "gap_eV": {"r²SCAN+rVV10": 6.3, "HSE06-D3(BJ)": 7.45}, "dipole_e_Å": 0.26}, {"state": "intermediate 1", "is": "a minimum", "energy_eV": -0.93, "lengths_Å": {"Si85–F146": 1.75, "O148–H147": 1.05, "O77–H149": 3.84, "F146–H147": 1.36, "O148–H149": 1.02, "Si85–O77": 1.65}}, {"state": "intermediate 2", "is": "a minimum", "energy_eV": -0.86, "lengths_Å": {"Si85–F146": 1.71, "O148–H147": 0.98, "O77–H149": 3.86, "F146–H147": 1.71, "O148–H149": 1.5, "Si85–O77": 1.65}, "other_bonds_since_the_reactants": "O123–H142 and O136–H149 formed, and O136–H142 parted"}, {"state": "saddle 2", "is": "a saddle", "energy_eV": -0.58, "lengths_Å": {"Si85–F146": 1.7, "O148–H147": 0.97, "O77–H149": 3.25, "F146–H147": 2.09, "O148–H149": 2.11, "Si85–O77": 1.67}, "angles_deg": {"H147–F146–Si85": 97, "O77–Si85–F146": 90, "F146–H147–O148": 130, "H149–O148–H147": 86, "O148–H149–O77": 98, "Si85–O77–H149": 81}, "imaginary_wavenumber_per_cm": 85, "stiff_vibrations_per_cm": [1628, 1663, 2340, 3019, 3579, 3664, 3860], "bonded_neighbours_Å": {"O77": "Si70 1.60, Si85 1.67", "Si85": "F145 1.63, F144 1.64, F146 1.70, O77 1.67, O78 1.70", "F146": "Si85 1.70", "H147": "O148 0.97", "O148": "H150 0.96, H147 0.97", "H149": "O136 0.98"}, "bader_charges_e": {"O77": -1.67, "Si85": 3.39, "F146": -0.88, "H147": 0.63, "O148": -1.19, "H149": 0.66}, "gap_eV": {"r²SCAN+rVV10": 5.99, "HSE06-D3(BJ)": 7.16}, "dipole_e_Å": 0.26, "other_bonds_since_the_reactants": "O123–H142 and O136–H149 formed, and O136–H142 parted"}, {"state": "intermediate 3", "is": "a minimum", "energy_eV": -0.66, "lengths_Å": {"Si85–F146": 1.75, "O148–H147": 0.97, "O77–H149": 2.85, "F146–H147": 1.95, "O148–H149": 2.88, "Si85–O77": 1.67}, "other_bonds_since_the_reactants": "O123–H142 and O136–H149 formed, and O136–H142 parted"}, {"state": "intermediate 4", "is": "a minimum", "energy_eV": -0.75, "lengths_Å": {"Si85–F146": 1.66, "O148–H147": 0.97, "O77–H149": 2.88, "F146–H147": 1.88, "O148–H149": 3.87, "Si85–O77": 1.72}, "other_bonds_since_the_reactants": "O123–H142 and O136–H149 formed, and O136–H142 parted"}, {"state": "saddle 3", "is": "a saddle", "energy_eV": -0.45, "lengths_Å": {"Si85–F146": 1.62, "O148–H147": 0.97, "O77–H149": 1.37, "F146–H147": 1.92, "O148–H149": 3.49, "Si85–O77": 1.83}, "angles_deg": {"H147–F146–Si85": 165, "O77–Si85–F146": 86, "F146–H147–O148": 137, "H149–O148–H147": 49, "O148–H149–O77": 116, "Si85–O77–H149": 114}, "imaginary_wavenumber_per_cm": 420, "stiff_vibrations_per_cm": [1367, 1624, 1665, 2426, 3590, 3754, 3873], "bonded_neighbours_Å": {"O77": "Si70 1.64, Si85 1.83", "Si85": "F145 1.61, F146 1.62, F144 1.68, O78 1.62, O77 1.83", "F146": "Si85 1.62", "H147": "O148 0.97", "O148": "H150 0.96, H147 0.97", "H149": "O136 1.13"}, "bader_charges_e": {"O77": -1.59, "Si85": 3.4, "F146": -0.87, "H147": 0.62, "O148": -1.17, "H149": 0.66}, "gap_eV": {"r²SCAN+rVV10": 6.42, "HSE06-D3(BJ)": 7.59}, "dipole_e_Å": 0.16, "other_bonds_since_the_reactants": "O136–H149 formed"}, {"state": "the path's end", "is": "a minimum", "energy_eV": -1.04, "lengths_Å": {"Si85–F146": 1.57, "O148–H147": 0.97, "O77–H149": 0.97, "F146–H147": 2.31, "O148–H149": 3.71, "Si85–O77": 2.47}, "stiff_vibrations_per_cm": [1645, 3445, 3580, 3689, 3727, 3875], "bonded_neighbours_Å": {"O77": "H149 0.97, Si70 1.64", "Si85": "F145 1.57, F146 1.57, F144 1.60, O78 1.59", "F146": "Si85 1.57", "H147": "O148 0.97", "O148": "H150 0.96, H147 0.97", "H149": "O77 0.97"}, "bader_charges_e": {"O77": -1.45, "Si85": 3.39, "F146": -0.87, "H147": 0.61, "O148": -1.18, "H149": 0.63}, "gap_eV": {"r²SCAN+rVV10": 6.29, "HSE06-D3(BJ)": 7.47}, "dipole_e_Å": 0.19}, {"state": "the surface after the step", "is": "a minimum", "lengths_Å": {"Si85–F146": 1.58, "O77–H149": 0.97, "Si85–O77": 2.52}, "stiff_vibrations_per_cm": [3508, 3595, 3691], "bonded_neighbours_Å": {"O77": "H149 0.97, Si70 1.64", "Si85": "F145 1.56, F146 1.58, F144 1.60, O78 1.58", "F146": "Si85 1.58", "H149": "O77 0.97"}, "bader_charges_e": {"O77": -1.45, "Si85": 3.39, "F146": -0.86, "H149": 0.62}, "gap_eV": {"r²SCAN+rVV10": 6.28, "HSE06-D3(BJ)": 7.47}, "band_edges_from_the_vacuum_eV": {"r²SCAN+rVV10": {"highest_filled": -8.2, "lowest_empty": -1.93}, "HSE06-D3(BJ)": {"highest_filled": -9.13, "lowest_empty": -1.66}}, "dipole_e_Å": -0.07}, {"state": "the leaving gas", "is": "a molecule of H₂O", "lengths_Å": {"O148–H147": 0.96}, "stiff_vibrations_per_cm": [1642, 3813, 3914], "bonded_neighbours_Å": {"H147": "O148 0.96", "O148": "H150 0.96, H147 0.96"}, "bader_charges_e": {"H147": 0.57, "O148": -1.14}, "homo_lumo_gap_eV": {"r²SCAN+rVV10": 7.22, "HSE06-D3(BJ)": 7.97}}]}, "structures": {"about": "Positions in Å of the reacting groups and the atoms that hold them, with the vacuum along +z. The minima and saddles are r²SCAN+rVV10's. The slab is periodic in its plane, so two bonded atoms may be printed a cell apart.", "the path's start": "Si70 -5.97 9.00 12.51; O77 -4.96 10.15 13.07; O78 -2.66 11.26 13.74; Si85 -3.89 10.37 14.23; O136 -8.05 10.71 15.03; F144 -4.57 11.02 15.49; F145 -3.27 9.01 14.77; F146 -5.86 13.39 16.95; H147 -6.23 12.49 17.15; O148 -6.79 11.18 17.40; H149 -7.25 10.94 16.57; H150 -6.05 10.57 17.46", "saddle 1": "Si70 -5.91 9.04 12.44; O77 -4.82 10.15 12.84; O78 -2.66 11.24 13.80; Si85 -4.04 10.52 14.25; O136 -7.94 10.80 15.10; F144 -5.16 11.65 14.63; F145 -3.76 9.01 14.71; F146 -3.72 10.80 16.13; H147 -4.79 10.57 16.54; O148 -5.91 10.31 16.83; H149 -6.60 10.59 16.15; H150 -6.02 9.36 16.98", "saddle 2": "Si70 -5.95 9.01 12.55; O77 -4.99 10.12 13.18; O78 -2.70 10.87 13.57; Si85 -3.99 10.26 14.51; O136 -8.09 10.65 14.93; F144 -3.77 11.49 15.57; F145 -3.11 8.95 14.93; F146 -5.26 9.77 15.52; H147 -5.46 11.58 16.55; O148 -6.18 12.24 16.51; H149 -7.25 10.77 15.42; H150 -6.43 12.42 17.42", "saddle 3": "Si70 -6.02 8.91 12.61; O77 -5.44 10.16 13.51; O78 -3.03 10.90 13.47; Si85 -3.93 10.10 14.55; O136 -7.59 10.63 14.67; F144 -2.68 10.00 15.66; F145 -3.91 8.50 14.38; F146 -4.84 10.81 15.69; H147 -6.00 11.99 16.67; O148 -6.22 12.93 16.66; H149 -6.58 10.49 14.19; H150 -6.27 13.19 17.59", "the path's end": "Si70 -6.02 9.06 12.51; O77 -5.19 10.38 13.02; O78 -2.66 11.12 13.74; Si85 -3.47 10.23 14.78; O136 -7.93 10.71 14.97; F144 -2.48 10.07 16.03; F145 -3.69 8.74 14.36; F146 -4.71 10.90 15.48; H147 -6.57 11.99 16.29; O148 -6.35 12.91 16.51; H149 -5.78 11.08 13.34; H150 -6.52 13.00 17.45"}, "run_times": ["r²SCAN+rVV10 relaxation, with the learned potential PET-MAD choosing the steps, 15 runs (145 to 150 atoms): 32 to 125 s each on 16 vCPUs (AMD EPYC, Intel Xeon, Intel Xeon 6975P-C).", "r²SCAN+rVV10 single point, with a search for lower electronic states, 29 runs (145 to 150 atoms): 42 to 143 s each on 16 vCPUs (AMD EPYC, AMD EPYC 9755, Intel Xeon, Intel Xeon 6975P-C, Intel Xeon Platinum 8488C).", "search for the lowest product with the learned potential PET-MAD and D3(BJ), 2 runs (147 to 150 atoms): 503 to 1,020 s each on 16 vCPUs (AMD EPYC, Intel Xeon).", "search for the step's paths with the learned potential PET-MAD and D3(BJ) (150 atoms): 5,078 s on 16 vCPUs (AMD EPYC).", "starts for a second search with the learned potential PET-MAD and D3(BJ) (150 atoms): 689 s on 8 vCPUs (AMD EPYC).", "searches for saddles and their ends with a learned potential, and not DFT (150 atoms): 48 s on one shared H100.", "single points on a second search's paths with the learned potential PET-MAD and D3(BJ) (150 atoms): 446 s on 4 vCPUs (AMD EPYC).", "r²SCAN+rVV10 relaxation of a molecule in the DFT code, with the learned potential PET-MAD choosing the steps, 4 runs (2 to 3 atoms): 11 to 35 s each on 8 vCPUs (AMD EPYC, AMD EPYC 9755).", "r²SCAN+rVV10 single point of a molecule in the DFT code, with a search for lower electronic states, 4 runs (2 to 3 atoms): 12 to 25 s each on 8 vCPUs (AMD EPYC, AMD EPYC 9755).", "r²SCAN+rVV10 search for saddles and their ends in the DFT code, with the learned potential PET-MAD choosing the steps (150 atoms): 3,116 s on 16 vCPUs (AMD EPYC).", "first guesses at the step's saddles with the learned potential PET-MAD and D3(BJ) (147 atoms): 549 s on 16 vCPUs (AMD EPYC).", "relaxations with a learned potential, and not DFT (147 atoms): 57 s on one shared H100.", "checks of the proposed structures with the learned potential PET-MAD and D3(BJ) (147 atoms): 25 s on 8 vCPUs (AMD EPYC).", "rev-vdW-DF2 single point, with a search for lower electronic states, 2 runs (145 to 147 atoms): 33 to 35 s each on 16 vCPUs (AMD EPYC).", "RPBE single point, with a search for lower electronic states, 2 runs (145 to 147 atoms): 23 s each on 16 vCPUs (AMD EPYC).", "HSE06-D3(BJ) single point, with a search for lower electronic states, 2 runs (145 to 147 atoms): 14 to 21 s each on one H200.", "ωB97M-V single point, with a search for lower electronic states, 2 runs (145 to 147 atoms): 25 to 28 s each on one H200.", "rev-vdW-DF2 single point of a molecule in the DFT code, with a search for lower electronic states, 4 runs (2 to 3 atoms): 9 to 26 s each on 8 vCPUs (AMD EPYC, AMD EPYC 9755).", "RPBE single point of a molecule in the DFT code, with a search for lower electronic states, 4 runs (2 to 3 atoms): 6 to 8 s each on 8 vCPUs (AMD EPYC, AMD EPYC 9755).", "HSE06-D3(BJ) single point of a molecule in the DFT code, with a search for lower electronic states, 4 runs (2 to 3 atoms): 10 to 14 s each on 8 vCPUs (AMD EPYC, AMD EPYC 9755).", "ωB97M-V single point of a molecule in the DFT code, with a search for lower electronic states, 4 runs (2 to 3 atoms): 30 to 71 s each on 8 vCPUs (AMD EPYC, AMD EPYC 9755).", "rev-vdW-DF2 single points on 5 structures in the DFT code, with a search for lower electronic states (150 atoms): 170 s on 16 vCPUs (AMD EPYC).", "RPBE single points on 5 structures in the DFT code, with a search for lower electronic states (150 atoms): 107 s on 16 vCPUs (AMD EPYC).", "HSE06-D3(BJ) single points on 5 structures in the DFT code, with a search for lower electronic states (150 atoms): 69 s on one H200.", "ωB97M-V single points on 5 structures in the DFT code, with a search for lower electronic states (150 atoms): 127 s on one H200.", "r²SCAN+rVV10 force constants by finite differences in the DFT code, 13 runs (145 to 150 atoms): 242 to 1,900 s each on 16 vCPUs (AMD EPYC, AMD EPYC 9755, Intel Xeon 6975P-C).", "r²SCAN+rVV10 force constants by finite differences in the DFT code, 4 runs (2 to 3 atoms): 25 to 56 s each on 8 vCPUs (AMD EPYC, AMD EPYC 9755).", "search for adsorbed complexes with the learned potential PET-MAD and D3(BJ), 4 runs (150 atoms): 798 to 1,203 s each on 16 vCPUs (AMD EPYC, AMD EPYC 9755, Intel Xeon Platinum 8488C).", "r²SCAN+rVV10 search for a saddle and its ends in the DFT code, with the learned potential PET-MAD choosing the steps, 4 runs (150 atoms): 177 to 704 s each on 16 vCPUs (AMD EPYC 9755, Intel Xeon 6975P-C).", "r²SCAN+rVV10 chain of points between two minima in the DFT code, with the learned potential PET-MAD choosing the steps, 2 runs (150 atoms): 471 to 1,056 s each on 16 vCPUs (Intel Xeon Platinum 8488C).", "rev-vdW-DF2 single points on 6 structures in the DFT code, with a search for lower electronic states (150 atoms): 394 s on 16 vCPUs (AMD EPYC 9755).", "RPBE single points on 6 structures in the DFT code, with a search for lower electronic states (150 atoms): 302 s on 16 vCPUs (AMD EPYC 9755).", "HSE06-D3(BJ) single points on 6 structures in the DFT code, with a search for lower electronic states (150 atoms): 78 s on one H100.", "ωB97M-V single points on 6 structures in the DFT code, with a search for lower electronic states (150 atoms): 153 s on one H100.", "single points of a molecule or a capped cluster in HSE06-D3(BJ), ωB97M-V, r²SCAN+rVV10, in a triple-zeta basis, in the DFT code, 10 runs (2 to 26 atoms): 3 to 49 s each on 8 vCPUs (AMD EPYC, AMD EPYC 9755).", "CCSD(T) of a molecule or a capped cluster in a triple-zeta basis, with MP2 in a quadruple-zeta one, in the DFT code, 7 runs (21 to 26 atoms): 72 to 212 s each on 32 vCPUs (AMD EPYC 9755).", "CCSD(T) of a molecule or a capped cluster in a triple-zeta basis, with MP2 in a quadruple-zeta one, in the DFT code, 3 runs (2 to 3 atoms): 3 to 4 s each on 8 vCPUs (AMD EPYC, AMD EPYC 9755)."]}